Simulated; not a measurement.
{"formula": "Ba6As2PN", "space_group": "P2_1/c", "property": "Bader charges", "method": {"name": "r²SCAN+rVV10, with Bader's analysis of the density", "program": "our DFT code", "known_error": "In our tests on over 100 crystals, our DFT code's and VASP's mean charges of an element differed by 0.01 e in the median, and by about 0.3 e at most, in perchlorates, where our DFT code's match a calculation with all the electrons."}, "notes": ["A Bader charge is not an oxidation state: in a salt it's usually smaller, and in an alloy it also counts how the atoms share the space.", "Our own script averages the atoms' charges, and gives any maximum of the density on a bond between two like atoms of a non-metal or metalloid to those atoms."], "caution": "The crystal's structure or ground state is in some doubt; see the notes after the results.", "values": {"mean_charges_e": {"Ba": 1.25, "As": -1.88, "P": -1.88, "N": -1.89}, "mean_basin_volumes_Å3": {"Ba": 31.3, "As": 49.7, "P": 40.6, "N": 21.5}}, "structure": {"cell": {"a": 7.675, "b": 8.227, "c": 13.433, "beta": 124.48}, "sites": [["Ba", "4e", 0.1498, 0.0526, 0.2667], ["Ba", "4e", 0.2643, 0.6768, 0.0571], ["Ba", "4e", 0.3901, 0.205, 0.0634], ["As", "4e", 0.2749, 0.0733, 0.75], ["P", "2a", 0, 0, 0], ["N", "2d", 0.5, 0, 0.5]], "relaxed_in": "r²SCAN+rVV10", "starting_structure": "a calculated one from the Alexandria database"}, "ground_state": {"method": "r²SCAN+rVV10", "program": "our DFT code", "energy_above_hull_meV_per_atom": 54, "magnetic_order": "none"}, "notes_on_the_results": {"notes": ["The remaining notes are on the crystal's structure and ground state.", "At its size, the gap in r²SCAN+rVV10 is typically 20 to 40% too narrow, by our tests, and can be under half the real one."]}, "run_times": {"this_property": ["Our DFT code, r²SCAN+rVV10 single point with Bader charges (20 atoms, 60 k-points): 27 s on 16 vCPUs (AMD EPYC)."]}}